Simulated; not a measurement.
{"formula": "K2MoCl6", "space_group": "C2/m", "property": "band gap", "method": {"name": "HSE06, without phonons or spin–orbit coupling", "program": "dft", "known_error": "In our one test on a magnet of a 4d or 5d metal HSE06's gap was about 2 eV wider than the measured one, and in 44 magnetic insulators of 3d metals it missed by 0.7 eV on average."}, "notes": ["Those differ slightly, which adds to the error of any difference between the runs, and can by itself fail a check.", "Whether the gap is direct is judged in the zone of the magnetic cell, which is twice as large as the crystal's primitive cell and folds its bands.", "An atomic sphere holds only a third to three quarters of a 4d or 5d ion's spin.", "The remaining notes are on the crystal's structure and ground state.", "A real form can lie above another if it is made at high pressure or temperature. DFT can also misrank two forms, as r²SCAN puts rutile above anatase, and hcp Co above bcc.", "r²SCAN+U+rVV10 can choose the wrong magnetic order, or give one to a crystal that really has none.", "With a U, an order of the d orbitals can distort a crystal far more than it really does."], "caution": "The crystal's structure or ground state is in some doubt; see the notes after the results.", "structure": {"cell": {"a": 11.759, "b": 6.939, "c": 7.168, "beta": 126.97}, "sites": [["K", "4i", 0.2475, 0, 0.7406], ["Mo", "2a", 0, 0, 0], ["Cl", "4i", 0.2496, 0, 0.2985], ["Cl", "8j", 0.0284, 0.2428, 0.7917]], "relaxed_in": "r²SCAN+U+rVV10 (U = 2.7 eV on Mo)", "starting_structure": "a measured one from the Crystallography Open Database"}, "values": {"band_gap_eV": 1.45, "gap_type": "indirect", "least_direct_gap_eV": 1.67, "sizes_of_the_largest_moments_within_atomic_spheres_μB": {"Mo": 1.38}}, "ground_state": {"method": "r²SCAN+U+rVV10", "program": "dft", "energy_above_hull_meV_per_atom": 8, "band_gap_eV": 1.2, "magnetic_order": "antiferromagnetic"}, "notes_on_the_results": {"notes": ["The remaining notes are on the crystal's structure and ground state.", "The crystal's relaxation began in space group Fm-3m with 9 atoms in the primitive cell, and didn't keep that symmetry.", "The crystal lies 8 meV per atom above another structure of this formula, one from our own calculations in space group I4/m.", "The gap in r²SCAN+U+rVV10 may be too narrow, but a U on Mo or W can also open a gap in a crystal that is really a metal."]}, "run_times": {"this_property": ["HSE06 single point with band energies (18 atoms, 18 k-points, bands at 8 k-points, spin-polarised): 71 s on 16 vCPUs (AMD EPYC).", "PBEsol+U single point, 2 runs (18 atoms, 8 k-points, spin-polarised): 11 to 14 s each on 4 vCPUs (AMD EPYC).", "PBEsol+U search for the lowest filling of the orbitals (18 atoms, 8 k-points, spin-polarised, light settings): 64 s on 4 vCPUs (AMD EPYC).", "HSE06 single point with band energies (18 atoms, 18 k-points, bands at 8 k-points, spin-polarised): 12 min on 16 vCPUs (AMD EPYC).", "Together these used 3.6 vCPU-hours."]}}